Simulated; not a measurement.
{"material": "amorphous Hf₀.₉Al₀.₁O₁.₉₅ on 4H-SiC", "family": "amorphous insulators on GaN and silicon carbide", "design": {"channel": "4H-SiC", "host": "Hf", "guest": "Al", "share": 0.1, "nitrogen": 0}, "what": "one cell of amorphous Hf₀.₉Al₀.₁O₁.₉₅", "formula": "Al4Hf31O68", "method": "Quenched from the melt with the learned potential PET-MAD, which also gave the vibrations, and relaxed with its cell in r²SCAN (our DFT code). The gap with vibrations is from one snapshot, so its difference from the gap at rest is noisy. A gap is at Γ. It passes over one filled level for every 20 anions, and up to as many empty ones that are spread over fewer than ten atoms. The optical permittivity is from r²SCAN in VASP.", "check_against_measurements": {"summary": "Barriers for holes were compared with 18 photoemission values from three groups, mostly of simple oxides on GaN. A change of insulator within one group's values was 0.63 eV off, against 1.03 eV for predicting no change, but among the metal oxides alone it was hardly better than predicting no change. Barriers for electrons failed the same check (1.6 eV off, no better than no change), and oxynitrides, the interface's own dipole and the other properties are unchecked.", "properties": {"barrier for holes": {"bar": "missed, with an error in a change of 0.63 eV, where 0.5 was allowed and predicting no change gives 1.03", "least_change_taken_as_resolved": "0.65 eV"}}, "failed": {"barrier for electrons": "an error in a change of 1.63 eV, against a bar of 0.50 and 1.60 for predicting no change"}}, "known_limit": "Against 12 measured cases on GaN and SiC, ten of this method's conduction edges were within about 0.8 eV, as often high as low. MgO's was about 3 eV too low, and that of an oxide of Al and Ti 1.5 eV too high. So a change in the barrier for electrons between insulators was no better than predicting none.", "caveats": ["By our own rule, a cell is partly crystallised if its cations' strongest Bragg peak is over half a perfect crystal's. Glassy ones have 0.15 to 0.4 of it, and some lie between.", "The hybrid's gaps of these glasses can miss those of real films by about 2 eV either way. Silica's is 9.9 eV against a measured 8.9 (Afanas'ev and Stesmans, 2000), and MgO's barriers on GaN are 2.3 eV for holes and 0.1 for electrons, against a measured 1.2 and 2.8 (Supardan and colleagues, 2019)."], "quench_ps": 14.1, "partly_crystallised": false, "density_g_cm3": 8.668, "optical_permittivity_zz": 4.145, "gap_ev": {"r2scan": 4.726, "hse06": 5.843, "dielectric_dependent_pbe0": 6.527, "dielectric_dependent_pbe0_with_vibrations": 6.24}, "cations": {"Al": {"anions_around": 4.25, "median_bond_angstrom": 1.767}, "Hf": {"anions_around": 6.677, "median_bond_angstrom": 2.115}}, "largest_force_left_ev_angstrom": 0.017, "structure_from_learned_potential": {"lattice_angstrom": [[10.928, 0.0, 0.0], [0.0, 10.928, 0.0], [0.0, 0.0, 10.928]], "sites_fractional": [["O", 0.4077, 0.9943, 0.2923], ["O", 0.3693, 0.5964, 0.6073], ["O", 0.7301, 0.4936, 0.0457], ["O", 0.8815, 0.1663, 0.9449], ["Hf", 0.9549, 0.809, 0.1066], ["Hf", 0.1866, 0.9717, 0.6955], ["O", 0.0409, 0.7306, 0.2602], ["Hf", 0.4456, 0.46, 0.1847], ["O", 0.3622, 0.6157, 0.3213], ["O", 0.8907, 0.154, 0.3052], ["Hf", 0.4645, 0.0534, 0.8112], ["O", 0.5642, 0.9049, 0.1602], ["Hf", 0.1129, 0.3863, 0.4628], ["O", 0.0151, 0.9722, 0.0177], ["O", 0.7241, 0.5822, 0.4988], ["Hf", 0.4475, 0.7562, 0.7202], ["Hf", 0.79, 0.731, 0.7997], ["Hf", 0.4471, 0.7846, 0.2577], ["O", 0.8782, 0.5313, 0.2638], ["Hf", 0.5594, 0.5254, 0.5722], ["O", 0.765, 0.9189, 0.8921], ["Hf", 0.9454, 0.8513, 0.574], ["O", 0.7671, 0.8636, 0.6569], ["Al", 0.9497, 0.4116, 0.1812], ["O", 0.6078, 0.1516, 0.7235], ["O", 0.3236, 0.1597, 0.0679], ["O", 0.8568, 0.0957, 0.6999], ["O", 0.6112, 0.7101, 0.3259], ["O", 0.1029, 0.6783, 0.0492], ["O", 0.6512, 0.7074, 0.9198], ["Hf", 0.2599, 0.6821, 0.49], ["O", 0.3057, 0.7647, 0.15], ["O", 0.4802, 0.1599, 0.4724], ["Hf", 0.7544, 0.0261, 0.3233], ["O", 0.9573, 0.4762, 0.5154], ["O", 0.1575, 0.5952, 0.7782], ["O", 0.8967, 0.6742, 0.6545], ["O", 0.8612, 0.5435, 0.8408], ["O", 0.0852, 0.1346, 0.7808], ["O", 0.2286, 0.393, 0.6107], ["Hf", 0.0323, 0.5938, 0.9059], ["Hf", 0.59, 0.2772, 0.3734], ["Hf", 0.8295, 0.4948, 0.6542], ["Al", 0.6808, 0.7509, 0.4688], ["O", 0.5315, 0.6216, 0.1212], ["O", 0.5148, 0.9549, 0.6527], ["O", 0.021, 0.2361, 0.5423], ["Hf", 0.2246, 0.2546, 0.2113], ["O", 0.4672, 0.4178, 0.0142], ["Hf", 0.2216, 0.1957, 0.9102], ["Hf", 0.7051, 0.5966, 0.2018], ["O", 0.3646, 0.2069, 0.7667], ["O", 0.842, 0.7728, 0.4254], ["O", 0.299, 0.0731, 0.5802], ["O", 0.6693, 0.3613, 0.8676], ["O", 0.282, 0.0119, 0.8486], ["O", 0.9105, 0.3458, 0.7549], ["O", 0.872, 0.998, 0.4747], ["Hf", 0.7035, 0.038, 0.6042], ["Hf", 0.5852, 0.5275, 0.9292], ["O", 0.7102, 0.163, 0.4647], ["O", 0.2394, 0.2576, 0.4106], ["O", 0.7885, 0.7426, 0.1262], ["Al", 0.6109, 0.3103, 0.7299], ["O", 0.5472, 0.0598, 0.9775], ["O", 0.6605, 0.5761, 0.7346], ["O", 0.9309, 0.753, 0.9193], ["O", 0.1482, 0.5577, 0.3874], ["Hf", 0.4298, 0.9839, 0.4807], ["Hf", 0.922, 0.0074, 0.8618], ["O", 0.4317, 0.2695, 0.241], ["O", 0.4714, 0.39, 0.4704], ["O", 0.3551, 0.8211, 0.4234], ["O", 0.5566, 0.7237, 0.5762], ["O", 0.2236, 0.372, 0.8825], ["O", 0.2572, 0.4476, 0.1715], ["Hf", 0.4775, 0.0923, 0.1535], ["O", 0.4844, 0.8657, 0.8661], ["O", 0.0805, 0.733, 0.5139], ["Hf", 0.3599, 0.2622, 0.5749], ["O", 0.8579, 0.2942, 0.1244], ["Hf", 0.0278, 0.1018, 0.4169], ["O", 0.0614, 0.3492, 0.2811], ["O", 0.6326, 0.929, 0.4456], ["O", 0.1058, 0.2276, 0.0581], ["O", 0.0913, 0.9712, 0.529], ["O", 0.8634, 0.9628, 0.1864], ["Hf", 0.9567, 0.6311, 0.4045], ["Hf", 0.9598, 0.1295, 0.1272], ["Hf", 0.1985, 0.6309, 0.2012], ["Hf", 0.6194, 0.8726, 0.9922], ["O", 0.6147, 0.4356, 0.2742], ["Al", 0.9683, 0.2127, 0.6936], ["O", 0.6342, 0.1434, 0.2396], ["O", 0.2882, 0.8189, 0.6566], ["O", 0.4736, 0.3958, 0.7012], ["O", 0.427, 0.6104, 0.8378], ["O", 0.6887, 0.3752, 0.6032], ["Hf", 0.3003, 0.4864, 0.7685], ["O", 0.9882, 0.4591, 0.0282], ["Hf", 0.8396, 0.361, 0.9456], ["O", 0.0218, 0.8963, 0.743], ["O", 0.1154, 0.1002, 0.255]]}, "structure_after_r2scan": {"lattice_angstrom": [[10.849, 0.315, -0.18], [0.315, 10.908, 0.337], [-0.18, 0.337, 10.916]], "sites_fractional": [["O", 0.4243, 0.9911, 0.3066], ["O", 0.3779, 0.5935, 0.6051], ["O", 0.7292, 0.495, 0.0406], ["O", 0.8804, 0.1704, 0.9468], ["Hf", 0.9167, 0.8211, 0.0921], ["Hf", 0.2041, 0.9608, 0.7184], ["O", 0.0184, 0.7141, 0.2221], ["Hf", 0.4439, 0.4351, 0.1484], ["O", 0.345, 0.6345, 0.3416], ["O", 0.9085, 0.1353, 0.3081], ["Hf", 0.4616, 0.0541, 0.8075], ["O", 0.5105, 0.8892, 0.1339], ["Hf", 0.1105, 0.3919, 0.4649], ["O", 0.011, 0.9693, 0.0185], ["O", 0.7199, 0.5971, 0.4897], ["Hf", 0.4854, 0.7424, 0.7302], ["Hf", 0.8181, 0.7365, 0.822], ["Hf", 0.4108, 0.8034, 0.2694], ["O", 0.8613, 0.5297, 0.2671], ["Hf", 0.5501, 0.5248, 0.5498], ["O", 0.7898, 0.9026, 0.9341], ["Hf", 0.9605, 0.8579, 0.5937], ["O", 0.804, 0.9042, 0.7066], ["Al", 0.9395, 0.4114, 0.1882], ["O", 0.5889, 0.1631, 0.7103], ["O", 0.3237, 0.1618, 0.0687], ["O", 0.8408, 0.1329, 0.706], ["O", 0.5893, 0.7124, 0.3084], ["O", 0.1905, 0.6118, 0.024], ["O", 0.6449, 0.7139, 0.8809], ["Hf", 0.2531, 0.689, 0.4956], ["O", 0.2676, 0.7883, 0.164], ["O", 0.485, 0.1408, 0.4781], ["Hf", 0.775, 0.0146, 0.3375], ["O", 0.9581, 0.495, 0.5205], ["O", 0.1627, 0.594, 0.7482], ["O", 0.8766, 0.6958, 0.6507], ["O", 0.8568, 0.5505, 0.8356], ["O", 0.0783, 0.1361, 0.7868], ["O", 0.2379, 0.3937, 0.6022], ["Hf", 0.0752, 0.5603, 0.907], ["Hf", 0.5804, 0.2585, 0.3646], ["Hf", 0.8272, 0.5101, 0.6513], ["Al", 0.6692, 0.7581, 0.4456], ["O", 0.5179, 0.5984, 0.0928], ["O", 0.5484, 0.9479, 0.6701], ["O", 0.0147, 0.247, 0.5421], ["Hf", 0.2259, 0.2472, 0.2167], ["O", 0.4669, 0.3956, 0.9818], ["Hf", 0.2137, 0.2021, 0.9113], ["Hf", 0.6824, 0.5881, 0.1961], ["O", 0.3514, 0.2309, 0.7812], ["O", 0.8266, 0.7961, 0.3969], ["O", 0.3344, 0.0649, 0.625], ["O", 0.6803, 0.3626, 0.8611], ["O", 0.2851, 0.0244, 0.8674], ["O", 0.9247, 0.3619, 0.7586], ["O", 0.8866, 0.004, 0.4978], ["Hf", 0.7037, 0.0482, 0.6082], ["Hf", 0.585, 0.5223, 0.9149], ["O", 0.7195, 0.1662, 0.4583], ["O", 0.2307, 0.2371, 0.4263], ["O", 0.7467, 0.7458, 0.1108], ["Al", 0.6232, 0.3142, 0.7249], ["O", 0.5593, 0.0547, 0.9709], ["O", 0.6229, 0.5806, 0.7149], ["O", 0.9628, 0.7232, 0.9415], ["O", 0.1352, 0.5637, 0.385], ["Hf", 0.4431, 0.9601, 0.5018], ["Hf", 0.9151, 0.0172, 0.8544], ["O", 0.4305, 0.253, 0.2367], ["O", 0.4746, 0.3762, 0.4661], ["O", 0.316, 0.8447, 0.4298], ["O", 0.5358, 0.7512, 0.5441], ["O", 0.1924, 0.3905, 0.8833], ["O", 0.2667, 0.4378, 0.1932], ["Hf", 0.4821, 0.0782, 0.1483], ["O", 0.4736, 0.868, 0.8671], ["O", 0.0667, 0.7443, 0.4973], ["Hf", 0.3729, 0.2554, 0.5818], ["O", 0.8601, 0.2914, 0.1289], ["Hf", 0.0539, 0.1119, 0.4261], ["O", 0.0603, 0.3453, 0.2875], ["O", 0.6437, 0.9335, 0.456], ["O", 0.1028, 0.229, 0.0617], ["O", 0.113, 0.9782, 0.5499], ["O", 0.8471, 0.9674, 0.1786], ["Hf", 0.9448, 0.6446, 0.3915], ["Hf", 0.9647, 0.1231, 0.1278], ["Hf", 0.1962, 0.6307, 0.2017], ["Hf", 0.6139, 0.8617, 0.9938], ["O", 0.6035, 0.4236, 0.2629], ["Al", 0.9655, 0.2274, 0.6924], ["O", 0.6368, 0.1208, 0.2396], ["O", 0.3128, 0.8193, 0.6692], ["O", 0.4786, 0.3931, 0.6904], ["O", 0.419, 0.6037, 0.8386], ["O", 0.6992, 0.3866, 0.6034], ["Hf", 0.3092, 0.4743, 0.7638], ["O", 0.9841, 0.4621, 0.0392], ["Hf", 0.8487, 0.3652, 0.9471], ["O", 0.0369, 0.8941, 0.7609], ["O", 0.1307, 0.0932, 0.261]]}, "run_times": ["r²SCAN and HSE06 on the channel's crystal in our DFT code (8 atoms): 8 s on 16 vCPUs (Intel Xeon).", "melt, quench and vibrations of the glass with PET-MAD, 6 runs (103 atoms): 2,058 to 2,235 s each on 4 vCPUs (AMD EPYC).", "r²SCAN relaxation of the glass in our DFT code, 6 runs (103 atoms): 117 to 565 s each on 16 vCPUs (AMD EPYC, Intel Xeon).", "levels of the glass in our DFT code, once with HSE06 and twice with dielectric-dependent PBE0, 6 runs (103 atoms): 446 to 1,844 s each on 16 vCPUs (AMD EPYC, Intel Xeon).", "melt and quench of the insulator on the channel with PET-MAD, 10 runs (283 atoms): 1,104 to 4,761 s each on 16 vCPUs (AMD EPYC, Intel Xeon).", "r²SCAN relaxation of the stack in our DFT code, 10 runs (379 atoms): 245 to 524 s each on 16 vCPUs (AMD EPYC, Intel Xeon)."]}